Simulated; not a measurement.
{"formula": "Sr2AgAu3As4", "space_group": "P-4m2", "property": "band gap", "method": {"name": "HSE06, without phonons or spin–orbit coupling, but for the values that name the coupling", "program": "dft", "known_error": "In our tests HSE06 closed several narrow gaps, of up to 0.3 eV, and an optical one of 0.75 eV. A zero can also be false where the real crystal has a lower symmetry."}, "structure": {"cell": {"a": 4.524, "c": 10.847}, "sites": [["Sr", "2g", 0, 0.5, 0.2477], ["Ag", "1a", 0, 0, 0], ["Au", "1b", 0.5, 0.5, 0], ["Au", "2g", 0, 0.5, 0.6305], ["As", "1c", 0.5, 0.5, 0.5], ["As", "1d", 0, 0, 0.5], ["As", "2g", 0, 0.5, 0.8629]], "relaxed_in": "r²SCAN", "starting_structure": "a calculated one from the Alexandria database"}, "values": {"band_gap_eV": 0.0, "band_gap_with_spin_orbit_eV": 0.0}, "ground_state": {"method": "r²SCAN", "program": "dft", "energy_above_hull_meV_per_atom": 92, "band_gap_eV": 0.0, "band_gap_with_spin_orbit_eV": 0.0, "magnetic_order": "none"}, "notes_on_the_results": {"notes": ["When HSE06 is made self-consistent with spin–orbit coupling, there is still no gap."]}, "run_times": {"this_property": ["HSE06 single point with band energies (10 atoms, 72 k-points, bands at 7 k-points): 37 s on 16 vCPUs (AMD EPYC).", "r²SCAN+SOC single point with band energies (10 atoms, 128 k-points, with a search for the band edges over many further k-points): 38 s on 16 vCPUs (AMD EPYC).", "HSE06+SOC single point with band energies (10 atoms, 72 k-points, bands at 4 k-points): 3.2 min on 32 vCPUs (AMD EPYC).", "Together these used 2.0 vCPU-hours."]}}